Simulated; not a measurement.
{"formula": "Gd4Zr3O12", "space_group": "P-1", "property": "lattice thermal conductivity", "of": {"temperature_K": 600}, "method": {"name": "the phonons' Boltzmann equation with three-phonon, four-phonon and isotope scattering but none by spins, and wave-like tunnelling between branches, on forces from r²SCAN", "program": "The DFT code, phono3py 4.13 and FourPhonon 1.3, with our own scripts for the force constants", "known_error": "In our test of r²SCAN near 300 K on 7 crystals with such strongly damped phonons, it was typically a factor of 1.4 from the measured value, and mostly too low. None of those was a metal or a magnet, or held hydrogen."}, "notes": ["The crystal is taken as perfectly ordered, and any mixing of its elements on one kind of site, as in a solid solution, would usually lower the conductivity, and greatly if their masses differ widely.", "The conductivity is a mean over directions, for the perfect lattice as it is at 0 K, whether or not that survives to this temperature.", "The force constants were fitted to the forces in 142 randomly displaced supercells, with Born charges found by perturbation theory with PBEsol, on the crystal as relaxed in that.", "The forces are those of the antiferromagnetic state that was calculated, at 0 K. Heat that the spins carry is left out, and so is their scattering of phonons. That scattering would lower the lattice's part, above all where the spins are disordered. In our test at 300 K, MnF₂, MnO and MnTe, and NiO and Fe₂O₃ with a U, came out at 0.7 to 1.4 times their measured conductivities, but Cr₂O₃ at 3.4 times.", "The strongest bonds set the cubic forces' share, which says little of a loosely held atom.", "The carriers' medians are weighted by the heat that each mode carries, and that of the free path needn't be the product of the other two. These medians follow whichever modes still carry the heat, so more scattering can raise them.", "Branches are counted from the lowest at each wavevector.", "The phonons' mesh has 147 wavevectors, and a listed mode's share of the heat is that of all its equivalent wavevectors together. The modes nearest Γ also stand for the longer waves that the mesh misses, so their shares, and those of the lowest frequencies, depend on the mesh. The four-phonon rates are sampled at random, so the lifetime and share of a mode that is scattered mostly that way can be far off.", "Tunnelling between branches is in the conductivity, and is left out of the shares of the heat and of the medians.", "An element's sites are numbered in the order in which the structure lists them.", "The heat capacity and the diffusivity too are the vibrations' alone.", "Wavevectors q are in the reciprocal axes of the conventional cell.", "The remaining notes are on the crystal's structure and ground state.", "The gap in r²SCAN is typically 20 to 30% too narrow, by our tests.", "r²SCAN can choose the wrong magnetic order, or give one to a crystal that really has none."], "caution": "Some of these results are doubtful; see the notes after them.", "values": {"conductivity_W_per_m_K": 1.8, "conductivity_by_axis_W_per_m_K": {"a": 1.9, "b": 1.9, "c": 1.6}, "principal_conductivities_W_per_m_K": [1.6, 1.8, 2.0], "isotopically_pure_conductivity_W_per_m_K": 1.8, "conductivity_in_100_nm_grains_W_per_m_K": 1.6, "conductivity_by_axis_within_one_100_nm_grain_W_per_m_K": {"a": 1.6, "b": 1.6, "c": 1.5}, "frequency_below_which_heat_is_carried_in_100_nm_grains_cm-1": {"50%": 52, "90%": 217}, "percent_of_heat_by_the_lowest_three_branches_in_100_nm_grains": 65, "lattice_thermal_diffusivity_mm2_per_s": 0.63, "isochoric_heat_capacity_MJ_per_m3_K": 2.87, "heat_carriers": {"median_free_path_nm": 19, "median_speed_km_per_s": 3.1, "median_lifetime_ps": 5.7, "percent_of_heat_capacity_that_carries_half_the_heat": 0.24}, "frequency_below_which_heat_is_carried_cm-1": {"50%": 48, "90%": 161}, "percent_of_heat_by_frequency_cm-1": {"0 to 50": 53, "50 to 100": 31, "100 to 150": 5, "150 to 200": 2, "200 to 250": 1, "250 to 300": 1, "300 to 350": 1, "over 350": 4}, "percent_of_heat_by_branch": {"1": 18, "2": 37, "3": 16, "4": 6, "5": 4, "6": 1, "7 to 114": 18}, "modes_that_carry_the_most_heat": [{"branch": 2, "at": "q = (0, 0, 1/3)", "equivalent_wavevectors": 2, "frequency_cm-1": 30, "speed_km_per_s": 3.2, "lifetime_ps": 21, "percent_of_heat": 5.2}, {"branch": 3, "at": "q = (0, 1/7, 0)", "equivalent_wavevectors": 2, "frequency_cm-1": 44, "speed_km_per_s": 5.6, "lifetime_ps": 8.2, "percent_of_heat": 4.8}, {"branch": 2, "at": "q = (0, 1/7, 0)", "equivalent_wavevectors": 2, "frequency_cm-1": 26, "speed_km_per_s": 3.4, "lifetime_ps": 22, "percent_of_heat": 4.8}, {"branch": 1, "at": "q = (0, 1/7, 0)", "equivalent_wavevectors": 2, "frequency_cm-1": 25, "speed_km_per_s": 3.3, "lifetime_ps": 22, "percent_of_heat": 4.6}, {"branch": 2, "at": "q = (1/7, 0, 0)", "equivalent_wavevectors": 2, "frequency_cm-1": 27, "speed_km_per_s": 3.5, "lifetime_ps": 20, "percent_of_heat": 4.6}, {"branch": 3, "at": "q = (1/7, 0, 0)", "equivalent_wavevectors": 2, "frequency_cm-1": 48, "speed_km_per_s": 6.1, "lifetime_ps": 6.0, "percent_of_heat": 4.2}, {"branch": 3, "at": "q = (1/7, −1/7, 0)", "equivalent_wavevectors": 2, "frequency_cm-1": 60, "speed_km_per_s": 5.8, "lifetime_ps": 4.7, "percent_of_heat": 3.0}, {"branch": 2, "at": "q = (0, 1/7, −1/3)", "equivalent_wavevectors": 2, "frequency_cm-1": 34, "speed_km_per_s": 3.2, "lifetime_ps": 13, "percent_of_heat": 2.8}], "heat_capacity_weighted_anharmonic_linewidth_percent_of_frequency": 6.6, "cubic_forces_at_classical_thermal_displacements_percent_of_harmonic": 19, "four_phonon_percent_of_heat_carrying_phonons_scattering": 18, "tunnelling_percent_of_conductivity": 46}, "structure": {"cell": {"a": 6.422, "b": 6.518, "c": 12.87, "alpha": 99.2, "beta": 99.13, "gamma": 99.34}, "sites": [["Gd", "2i", 0.1152, 0.1327, 0.4005], ["Gd", "2i", 0.1917, 0.3887, 0.6819], ["Gd", "2i", 0.206, 0.3897, 0.1811], ["Gd", "2i", 0.3567, 0.6973, 0.9489], ["Zr", "2i", 0.1075, 0.1424, 0.9049], ["Zr", "2i", 0.3524, 0.6711, 0.448], ["Zr", "2i", 0.4901, 0.9928, 0.7464], ["O", "2i", 0.0612, 0.8344, 0.9618], ["O", "2i", 0.0684, 0.4113, 0.8431], ["O", "2i", 0.0926, 0.8176, 0.462], ["O", "2i", 0.0965, 0.4367, 0.3434], ["O", "2i", 0.1804, 0.0554, 0.7185], ["O", "2i", 0.187, 0.0316, 0.2046], ["O", "2i", 0.313, 0.3994, 0.0261], ["O", "2i", 0.3297, 0.4224, 0.5325], ["O", "2i", 0.4194, 0.0733, 0.9043], ["O", "2i", 0.4289, 0.7017, 0.2962], ["O", "2i", 0.4284, 0.685, 0.7788], ["O", "2i", 0.479, 0.1168, 0.41]], "relaxed_in": "r²SCAN", "starting_structure": "a guess, made by putting other elements into another crystal's structure, and relaxing or resizing it with learned potentials"}, "ground_state": {"method": "r²SCAN", "program": "dft", "energy_above_hull_meV_per_atom": 11, "magnetic_order": "antiferromagnetic", "kind_of_order_is_decided_in_this_method": false}, "notes_on_the_results": {"notes": ["The direction of the lowest principal value lies 12° from c.", "The conductivity would be 14% higher without four-phonon scattering, and unchanged in the relaxation-time approximation.", "Our own correction for the longest sound waves, which phono3py's mesh samples poorly, gives 12% of the conductivity.", "The grains' walls are taken to scatter every phonon. The conductivity in grains includes 0.84 W/(m K) of tunnelling, which was calculated again with the walls' scattering added to the modes' widths. The values by axis within one grain include tunnelling.", "Tunnelling isn't calculated again for the mean values without four-phonon scattering and with one isotope of each element, but is held at 0.84 W/(m K).", "By the fitted force constants, the lowest optical mode at Γ is 74 cm⁻¹, moving the atoms mostly along b, with 70% of its kinetic energy on Gd (26% on Gd2 and 25% on Gd3) and 20% on Zr (11% on Zr3); and the lowest mode of the waves that double the cell, at q = (0, 0, 1/2), is 38 cm⁻¹, with 60% of its kinetic energy on Gd (24% on Gd1 and 23% on Gd2), 23% on Zr (14% on Zr2) and 18% on O. Under 40 cm⁻¹ the fit can be off by tens of cm⁻¹, and can hide a weak instability. A mode can be low because its atoms are heavy, so these shares needn't show which atom is held most loosely.", "At 600 K its phonons are strongly damped. Heat then also shifts their frequencies, which is left out, and can change the value by a third or more.", "A separate calculation of its harmonic spectrum, by frozen waves, found no imaginary mode at its own wavevectors.", "The remaining notes are on the crystal's structure and ground state.", "The crystal lies 11 meV per atom above another structure of this formula, one built by analogy with a form of Y₄Zr₃O₁₂, in space group P-1 too but with its atoms arranged differently.", "The magnetic order is undecided, since the lowest states are too close to rank with confidence."]}, "run_times": {"this_property": ["Drawing of randomly displaced supercells: 9 s on 4 vCPUs (AMD EPYC).", "r²SCAN single point, 146 runs (spin-polarised): from 33 s (114 atoms, 2 k-points) to 8.7 min (190 atoms, 6 k-points) on 16 vCPUs (Intel Xeon), summing to 3.6 h.", "PBEsol single point, 2 runs (38 atoms, spin-polarised): 19 s (24 k-points) and 72 s (100 k-points) on 16 vCPUs (AMD EPYC).", "PBEsol relaxation (38 atoms, 24 k-points, spin-polarised, 7 steps): 54 s on 16 vCPUs (AMD EPYC).", "PBEsol single point with band energies, 2 runs (38 atoms, 100 k-points, spin-polarised): 1.9 min (bands at 60 k-points) and 2.1 min (bands at 108 k-points) on 16 vCPUs (AMD EPYC).", "PBEsol DFPT permittivity and Born charges with their ground state (38 atoms, 24 k-points, further k-points of its own for the field's response, spin-polarised): 4.5 min on 16 vCPUs (Intel Xeon).", "phono3py and FourPhonon, phonon Boltzmann transport with three-phonon scattering and randomly sampled four-phonon processes, after a fit of force constants to given forces (38 atoms, 147 three-phonon q-points): 39 min on 32 vCPUs (AMD EPYC).", "Together these used 82 vCPU-hours."]}}